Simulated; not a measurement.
{"formula": "Na3MnTi2Te6", "space_group": "C2/m", "property": "orbital make-up of the electronic states", "method": {"name": "r²SCAN+rVV10, with Löwdin's projections of the states", "program": "our DFT code", "known_error": "In our tests on 61 crystals, our DFT code and VASP agreed within 0.05 eV on a centre and 1 point on a share nine times in ten, but another choice of orbitals often changes a share by 10 to 60% of itself, and typically moves a centre by 0.1 eV, or by 0.3 for an early metal's d and 0.7 for a metal's p."}, "notes": ["Our DFT code projects the states on free atoms' orbitals, made orthogonal by Löwdin's method, and our own script averages over energy, so counts and shares are approximate.", "A shell's centre is the mean energy of the middle 80% of its filled states, over all its element's atoms, and its marks are the means around their 10% and 90% points. Its count includes its share of the bonds, so a formally empty shell has one too.", "Energies are from the valence-band top, and states are counted down to −12 eV, or −17 for Ti 3d, Te 5s and Te 5p. A shell may have gaps between its marks, so its centre is a mean and needn't be a level. Weight in a distant band can pull a mark far out, and the centre too.", "The shares of the highest filled and the lowest empty state are means over any states that are degenerate with them. Those within 0.3 eV can differ, since a flatter band nearby can outweigh that state.", "The rest of the states lies in shells that aren't named, such as most elements' outer s, or in no orbital, as between the atoms. Most metals' empty p shells aren't projected on, so their neighbours' counts and shares take in part of that weight.", "These states are calculated without spin–orbit coupling, which would split Te 5p, and could mix or swap the make-up of the band edges.", "The remaining notes are on the crystal's structure and ground state.", "r²SCAN+rVV10 can choose the wrong magnetic order, or give one to a crystal that really has none."], "caution": "The crystal's structure or ground state is in some doubt; see the notes after the results.", "structure": {"cell": {"a": 7.13, "b": 12.207, "c": 7.768, "beta": 107.84}, "sites": [["Na", "2a", 0, 0, 0], ["Na", "4g", 0, 0.3275, 0], ["Mn", "2d", 0, 0.5, 0.5], ["Ti", "4h", 0, 0.1514, 0.5], ["Te", "4i", 0.2375, 0, 0.7284], ["Te", "8j", 0.2365, 0.3299, 0.7058]], "relaxed_in": "r²SCAN+rVV10", "starting_structure": "a calculated one from the Alexandria database"}, "values": {"filled_shells": {"Mn 3d": {"electrons_per_atom": 5.4, "centre_eV": -3.54, "lower_mark_eV": -4.4, "upper_mark_eV": -1.7}, "Ti 3d": {"electrons_per_atom": 2.7, "centre_eV": -2.21, "lower_mark_eV": -5.3, "upper_mark_eV": -0.4}, "Te 5s": {"electrons_per_atom": 1.8, "centre_eV": -11.19, "lower_mark_eV": -11.9, "upper_mark_eV": -9.8}, "Te 5p": {"electrons_per_atom": 4.8, "centre_eV": -2.79, "lower_mark_eV": -4.4, "upper_mark_eV": -1.1}}, "shares_within_0.3_eV_of_the_valence_band_top_percent": {"Ti 3d": 59, "Te 5p": 33, "Mn 3d": 4, "Te 5s": 1, "the rest": 4}, "shares_within_0.3_eV_of_the_conduction_band_bottom_percent": {"Ti 3d": 78, "Te 5p": 14, "Mn 3d": 1, "Te 5s": 1, "the rest": 6}, "shares_of_the_highest_filled_state_percent": {"Te 5p": 59, "Ti 3d": 30, "Mn 3d": 10, "Te 5s": 1, "the rest": 1}, "shares_of_the_lowest_empty_state_percent": {"Ti 3d": 80, "Te 5p": 7, "Te 5s": 1, "Mn 3d": 1, "the rest": 10}, "other_spins_edge_below_the_valence_band_top_eV": 0.23, "other_spins_edge_above_the_conduction_band_bottom_eV": 0.38, "top_and_bottom_have_opposite_spins": false}, "ground_state": {"method": "r²SCAN+rVV10", "program": "our DFT code", "energy_above_hull_meV_per_atom": 19, "magnetic_order": "ferromagnetic", "kind_of_order_is_decided_in_this_method": false}, "notes_on_the_results": {"notes": ["The remaining notes are on the crystal's structure and ground state.", "The magnetic order is undecided, since the lowest states are too close to rank with confidence.", "Calculated moments can open a gap as narrow as this crystal's in one that is really a metal, as r²SCAN's do in TaSe₂, though a real gap may also be wider."]}, "run_times": {"this_property": ["Our DFT code, r²SCAN+rVV10 single point with density of states (12 atoms, 180 k-points, 800-point k-mesh for the density of states, spin-polarised): 4.8 min on 16 vCPUs (Intel Xeon)."]}}